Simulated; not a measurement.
{"formula": "DyRh3Si2", "space_group": "P6/mmm", "property": "Seebeck coefficient against doping and temperature", "of": {"carriers": "electrons"}, "method": {"name": "Boltzmann equation at a constant relaxation time, on HSE06's bands without spin–orbit coupling, as our own script fitted them to its levels and r²SCAN's", "program": "Our DFT code and BoltzTraP2 26.3.1", "known_error": "In our tests on five undoped semimetals at 300 K, it had the wrong sign in two, and missed the measured coefficients by 8 to 79 μV/K, while it gave another, Fe₂VAl, a false gap of about 1 eV. In later tests with our DFT code on ScAs and WSi₂, whose bands overlap by over 1 eV, it had the right signs, and missed their small coefficients by up to 7 μV/K. Our only test on a doped crystal whose bands overlap by over 0.1 eV in r²SCAN was Cu₃SbSe₄, which is really a semiconductor, and there it missed measured coefficients by up to 370 μV/K. Those tests were with spin–orbit coupling."}, "notes": ["Each mass is that of one parabolic band with as many electrons and the same conductivity or Seebeck coefficient. Those are of the electrons alone, and count the undoped crystal's own among them.", "The values without an axis are for grains of all orientations side by side.", "While one sign of carrier conducts, the coefficient depends on how the relaxation time changes with energy, and not on its length. The second set of values has scattering in proportion to the density of states, which in doped crystals missed measurements by more, nearly always falling short, and sometimes had the wrong sign. Among undoped semimetals it had the measured sign in CoSi, NbP, NbAs, TaAs and ScAs, but on r²SCAN's bands not in Fe₂VAl.", "Doping only moves the Fermi level in the static crystal's bands, which is crude at 10²¹ per cm³. Phonon drag and polarons are left out, and whether the crystal can be so doped or so heated isn't calculated.", "The remaining notes are on the crystal's structure and ground state.", "A real form can lie above another if it is made at high pressure or temperature. DFT can also misrank two forms, as r²SCAN puts rutile above anatase, and hcp Co above bcc.", "Dy is calculated as trivalent, with its 4f electrons held in the core, so their moment and levels are left out. Its PAW file is pslibrary's, regenerated with an added f projector that was set by agreement with VASP."], "caution": "Some of these results are doubtful; see the notes after them.", "structure": {"cell": {"a": 5.486, "c": 3.638}, "sites": [["Dy", "1a", 0, 0, 0], ["Rh", "3g", 0.5, 0, 0.5], ["Si", "2c", "1/3", "2/3", 0]], "relaxed_in": "r²SCAN", "starting_structure": "a calculated one from the Materials Project"}, "values": {"seebeck_coefficient_microvolt_per_K": null}, "ground_state": {"method": "r²SCAN", "program": "our DFT code", "energy_above_hull_meV_per_atom": 52, "magnetic_order_without_4f_moments": "none"}, "notes_on_the_results": {"notes": ["The fit to HSE06's levels misses by more than our check allows. So the figures are only a guide, and aren't counted as this crystal's values.", "The bands are r²SCAN's, corrected by a fit to HSE06's own levels at 104 k-points. Near the edges the fit misses a point that is left out of it by about 40 meV, on average.", "The bands have an overlap of 3.00 eV, against an overlap of 2.47 eV in r²SCAN. A narrow gap or an overlap can change much with the method, and these results with it. The 4f electrons of Dy are held in the core. That leaves out their moments, which would scatter the carriers, and their levels, which may lie in the gap and trap them.", "Within 0.3 eV of their bottom, the conduction bands have minima at a point near k = (0.32, 0.02, 0.5) (6 valleys). Here k is in the reciprocal axes of the conventional cell. Near the valence band's top the fit misses one of HSE06's own levels by 40 meV. Valleys with a barrier of under 15 meV between them count as one.", "These bands leave out spin–orbit coupling, which our DFT code can't give with the PAW files that we made to hold 4f in the core. It would change the coefficient wherever it splits or moves a band's edge. In VASP's r²SCAN, the bands have an overlap of 2.43 eV with it, and an overlap of 2.32 eV without.", "BoltzTraP2 interpolated the bands from 791 k-points that symmetry leaves distinct, and misses further points in and around the overlap by about 12 meV.", "If the real crystal has a gap, even HSE06 may leave it too narrow or closed, since the structure was relaxed without one, which can move the bonds that set it.", "The undoped crystal's own electrons and holes change the coefficient by 10 μV/K or more up to 10²⁰ per cm³ at 300 K, up to 10²¹ at 600 K and up to 10²¹ at 900 K, and the second set's often at heavier doping and lower temperature too. Those values hang on the overlap, and on giving electrons and holes the same relaxation time.", "The undoped values hang on the overlap, and the coefficient above all on the assumption that electrons and holes have the same relaxation time. At 300 and 600 K the two sets disagree even in its sign, so the bands alone don't settle it.", "The highest power factor is sought among the dopings of 10¹⁷ to 10²¹ per cm³ that give the coefficient the carriers' own sign, and leave the Fermi level within 0.5 eV of the overlap. At 600 and 900 K it is still rising at one of those limits. At 300, 600 and 900 K its coefficient is under 100 μV/K in size, so the carriers' own conduction of heat would leave a poor thermoelectric.", "The remaining notes are on the crystal's structure and ground state.", "The crystal lies 52 meV per atom above another structure of this formula, one built by analogy with a form of YRh₃Si₂, in space group Imma."]}, "run_times": {"this_property": ["Our DFT code, r²SCAN single point with band energies, 7 runs (6 atoms, 704 k-points): from 9 s (bands at 16 k-points) to 16 s (bands at 240 k-points) on 4 vCPUs (AMD EPYC), summing to 92 s.", "Gaussian-process model of a hybrid's correction to the bands, 5 runs: 1 to 2 s each on 4 vCPUs (Intel Xeon), summing to 7 s.", "Our DFT code, HSE06 single point with band energies, 4 runs (6 atoms, 96 k-points, light settings): from 1.7 min (bands at 20 k-points) to 4.3 min (bands at 28 k-points) on 16 vCPUs (AMD EPYC), summing to 9.9 min.", "BoltzTraP2, band interpolation and Boltzmann transport (6 atoms, 13 bands, 791 irreducible k-points): 47 s on 4 vCPUs (Intel Xeon).", "BoltzTraP2, band interpolation and search for valleys (6 atoms, 13 bands, 791 irreducible k-points): 34 s on 4 vCPUs (Intel Xeon).", "Together these used 2.8 vCPU-hours."]}}